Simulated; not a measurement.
{"formula": "C7H8N2O3S", "space_group": "P-1", "property": "refractive index and optical absorption", "method": {"name": "r²SCAN+rVV10 by independent particles, moved to HSE06's gap, without excitons, local fields, phonons or spin–orbit coupling", "program": "dft", "known_error": "In our tests on three crystals of molecules or rare-gas atoms the refractive index was 6 to 9% too high, partly because their relaxed cells are denser than the measured ones."}, "notes": ["Local fields, which are strong in a molecule or a molecular ion, would lower the index most along its bonds, and can halve the birefringence, though they hardly changed a carbonate's.", "The onsets rest on HSE06's gap, which is too narrow in such crystals, and leave out excitons, which lower a real edge and so take back much of that error, or reverse it. In our two tests, that gap lay 0.3 and 0.4 eV above the measured edge of absorption.", "Coordinates of k are in the reciprocal axes of the conventional cell.", "The remaining notes are on the crystal's structure and ground state.", "In a crystal of molecules, the gap in r²SCAN+rVV10 was typically 35 to 45% narrower than by G₀W₀ in our tests."], "values": {"refractive_index_at_long_wavelengths": 1.78, "electronic_permittivity": 3.15, "refractive_index_at_589_nm": 1.82, "refractive_index_at_589_nm_by_polarisation": {"at 20° from a": 1.57, "at 29° from c": 1.91, "at 49° from b": 1.96}, "birefringence_at_long_wavelengths": 0.346, "birefringence_at_589_nm": 0.388, "abbe_number": 25, "onset_of_direct_absorption_at_1_per_μm_eV": 4.56, "onset_above_band_gap_eV": 0.04, "onset_of_direct_absorption_at_10_per_μm_eV": 4.96, "direct_absorption_at_589_nm_per_μm": 0, "efficiency_of_an_ideal_solar_cell_0.5_μm_thick_by_direct_absorption_percent": 0.0}, "structure": {"cell": {"a": 7.041, "b": 8.142, "c": 8.085, "alpha": 117.26, "beta": 92.41, "gamma": 103.19}, "sites": [["C", "2i", 0.1264, 0.408, 0.1823], ["C", "2i", 0.1518, 0.6055, 0.2586], ["C", "2i", 0.1779, 0.3444, 0.3047], ["C", "2i", 0.2233, 0.7315, 0.4498], ["C", "2i", 0.2503, 0.4677, 0.4955], ["C", "2i", 0.2724, 0.6629, 0.5706], ["C", "2i", 0.2928, 0.3595, 0.5935], ["H", "2i", 0.0691, 0.3085, 0.0345], ["H", "2i", 0.1122, 0.6622, 0.1682], ["H", "2i", 0.2371, 0.8833, 0.5039], ["H", "2i", 0.3259, 0.7594, 0.7199], ["H", "2i", 0.321, 0.1294, 0.9147], ["H", "2i", 0.4197, 0.2794, 0.8319], ["H", "2i", 0.4556, 0.8704, 0.1438], ["H", "2i", 0.5166, 0.3224, 0.0454], ["O", "2i", 0.0371, 0.0109, 0.7917], ["O", "2i", 0.2989, 0.0279, 0.1408], ["O", "2i", 0.3637, 0.4412, 0.7652], ["N", "2i", 0.25, 0.1689, 0.4808], ["N", "2i", 0.4507, 0.2138, 0.9106], ["S", "2i", 0.1652, 0.1103, 0.2681]], "relaxed_in": "r²SCAN+rVV10", "starting_structure": "a measured one from the Crystallography Open Database"}, "ground_state": {"method": "r²SCAN+rVV10", "program": "dft", "energy_above_hull_meV_per_atom": 201, "magnetic_order": "none"}, "notes_on_the_results": {"notes": ["Every transition is moved up by 0.92 eV, which makes the least direct gap 4.56 eV, as in HSE06. The band gap in HSE06 is 4.52 eV, and without phonons nothing is absorbed between the two.", "The transition across r²SCAN+rVV10's least direct gap, at the zone-boundary point k = (0, 0.5, 0), is weak: its Kane energy 2|p|²/m is 0.13 eV, as a mean over polarisations. The first transition at that point whose mean Kane energy is 1 eV or more lies 0.66 eV higher.", "Some polarisation reaches 1 per μm at 4.56 eV, and at 5.11 eV all of them do, a spread of 0.55 eV. The first polarisation lies at 33° from b and the last at 28° from c, 73° apart.", "Up to 12 eV, the mean ε₂, smoothed by 0.1 eV, has peaks of 6.3 at 5.4 eV, 4.2 at 6.1 eV, 0.63 at 6.8 eV and 2.2 at 7.5 eV.", "The remaining notes are on the crystal's structure and ground state.", "Its volume ends 5% smaller than in the measured structure from which it began. The calculation leaves out thermal and zero-point expansion."]}, "run_times": {"this_property": ["HSE06 single point with band energies (42 atoms, 18 k-points, bands at 8 k-points): 15 s on 16 vCPUs (AMD EPYC).", "r²SCAN+rVV10 single point with independent-particle optics (42 atoms, 48 k-points, 169 bands, k·p interpolation between the k-points): 53 s on 16 vCPUs (Intel Xeon).", "r²SCAN+rVV10 single point with independent-particle optics (42 atoms, 48 k-points, 1 k-point for the optics, 63 empty bands): 33 s on 16 vCPUs (Intel Xeon).", "Together these used 27 vCPU-minutes."]}}